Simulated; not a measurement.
{"formula": "Li7TaO6", "space_group": "R3", "property": "spin–orbit splittings at the band edges", "method": {"name": "r²SCAN with spin–orbit coupling", "program": "dft", "known_error": "In our tests on 11 semiconductors with no atom heavier than tellurium, r²SCAN's split-off energies were typically 5% under the measured ones (in Carrier and Wei, arXiv:cond-mat/0403409), while its gaps are usually too narrow, and its spin splittings have had only one test against measurement (Sakano et al., arXiv:1205.3005)."}, "notes": ["The bands, and so the gap, were made self-consistent with spin–orbit coupling, with no atom moved.", "Coordinates of k are in the reciprocal axes of the conventional cell.", "The remaining notes are on the crystal's structure and ground state.", "In a wide-gap oxide of Ti, V, Nb, Ta, Mo or W, the gap in r²SCAN is typically 0 to 15% below the measured edge of absorption, by our tests."], "structure": {"cell": {"a": 5.516, "c": 14.576}, "sites": [["Li", "3a", 0, 0, 0], ["Li", "9b", 0.0061, 0.3893, 0.4619], ["Li", "9b", 0.0161, 0.729, 0.5641], ["Ta", "3a", 0, 0, 0.3476], ["O", "9b", 0.0487, 0.6766, 0.095], ["O", "9b", 0.0556, 0.3538, 0.9322]], "relaxed_in": "r²SCAN", "starting_structure": "a calculated one from the Materials Project"}, "values": {"r²SCAN_gap_without_the_coupling_eV": 5.01, "r²SCAN_gap_with_the_coupling_eV": 4.96, "valence_top_at": "Γ", "conduction_bottom_at": "near k = (0.5, −0.01, 0.42)", "valence_spin_splitting_meV": 0, "valence_spin_splitting_coefficient_α_eV_Å": "under 0.05", "conduction_spin_splitting_meV": 6, "conduction_spin_splitting_coefficient_α_eV_Å": 0.08}, "ground_state": {"method": "r²SCAN", "program": "dft", "energy_above_hull_meV_per_atom": 35, "magnetic_order": "none"}, "notes_on_the_results": {"notes": ["Without the coupling, neither edge is a threefold level that lies clear of the other bands, so no split-off energy is given.", "Spins at the valence edge: the band's two branches lie within 1 meV of each other. Near Γ they have no splitting that is linear in k, or one with a coefficient under 0.05 eV Å.", "Spins at the conduction edge: the band's two branches lie 5.8 meV apart. The edge lies 0.038 Å⁻¹ from the zone-boundary point k = (0.5, 0, 0.5), where time reversal makes them meet, and 1.7 meV lower than the band there. Near that point they part by 2αk, with a linear coefficient α of 0.08 eV Å roughly along [1 1 1] and next to nothing across it. The spins mix Rashba's pattern with Dresselhaus's. Their component along any one axis makes up at most 74% of their squared length, with each direction of k weighted by its splitting squared. The points that are equivalent to it, or nearly, have other axes, and over them all the share is 44%."]}, "run_times": {"this_property": ["r²SCAN+SOC single point with band energies (14 atoms, 4×4×4 k-mesh, with a search for the band edges): 78 s on 16 vCPUs (AMD EPYC)."]}}